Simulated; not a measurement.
{"formula": "Pt2Ag3", "space_group": "Pm", "property": "plasma frequency and Fermi velocity", "method": {"name": "r²SCAN", "program": "The DFT code and BoltzTraP2 26.3.1", "known_error": "In our tests on 28 metals, its plasma frequencies missed the measured ones by 13% in the median and were mostly too high, most of all in the magnets Fe and FeSn, at 1.7 and 2.6 times the measured."}, "notes": ["BoltzTraP2 interpolated the bands from 900 irreducible k-points. The sums over the Fermi surface are at 300 K, without spin–orbit coupling. The plasma frequency is Drude's, unscreened. All electrons are taken to have one mean free path λ, which isn't calculated. Correlations that make electrons heavier are left out."], "caution": "The crystal's structure or ground state is in some doubt; see the notes after the results.", "values": {"plasma_frequency_eV": 5.01, "rms_fermi_velocity_1e5_m_per_s": 5.96, "resistivity_times_mean_free_path_1e-16_ohm_m2": 13.1, "lowest_plasma_frequency_eV": 4.09, "highest_plasma_frequency_eV": 6.31, "resistivity_times_mean_free_path_along_best_axis_1e-16_ohm_m2": 8.19, "resistivity_times_mean_free_path_along_worst_axis_1e-16_ohm_m2": 19.0}, "structure": {"cell": {"a": 7.064, "b": 2.806, "c": 8.559, "beta": 106.09}, "sites": [["Pt", "1a", 0, 0, 0], ["Pt", "1a", 0.1928, 0, 0.6072], ["Pt", "1a", 0.399, 0, 0.1835], ["Pt", "1b", 0.2868, 0.5, 0.8957], ["Ag", "1a", 0.5894, 0, 0.7965], ["Ag", "1a", 0.7944, 0, 0.3987], ["Ag", "1b", 0.1001, 0.5, 0.3019], ["Ag", "1b", 0.4869, 0.5, 0.4884], ["Ag", "1b", 0.7029, 0.5, 0.0956], ["Ag", "1b", 0.8878, 0.5, 0.7003]], "relaxed_in": "r²SCAN", "starting_structure": "a calculated one from the Alexandria database"}, "ground_state": {"method": "r²SCAN", "program": "dft", "energy_above_hull_meV_per_atom": 39, "magnetic_order": "none"}, "notes_on_the_results": {"notes": ["The plasma frequency is 6.31 eV along b, 4.31 at 22° from the normal to the bc plane and 4.09 at 11° from [10−1], with a root mean square of 5.01. On their own k-mesh, these sums have 0.44 states per eV and atom at the Fermi level.", "The resistivity times λ is 8.19 × 10⁻¹⁶ Ω m² along b, 18.2 at 12° from [101] and 19.0 along [10−1], with a harmonic mean of 13.1.", "The remaining notes are on the crystal's structure and ground state.", "Another structure of this formula, one from Alexandria in space group R-3m, lies 38 meV per atom below the crystal."]}, "run_times": {"this_property": ["r²SCAN single point with band energies, 6 runs (10 atoms, 270 k-points): from 25 s (bands at 126 k-points) to 98 s (bands at 450 k-points) on 16 vCPUs (Intel Xeon), summing to 5.6 min.", "BoltzTraP2, band interpolation and Boltzmann transport, 3 runs (10 atoms, 10 bands): from 10 s (126 irreducible k-points) to 20 s (352 irreducible k-points) on 4 vCPUs (AMD EPYC), summing to 49 s.", "Together these used 93 vCPU-minutes."]}}